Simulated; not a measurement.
{"formula": "Ru2Ge3", "space_group": "Pbcn", "property": "point defect", "of": {"defect": "Ru vacancy", "site": ["Ru", "4c", 0, 0.0434, 0.25]}, "method": {"name": "r²SCAN supercell at one k-point, searched from several starting structures in PBEsol, corrected for its size, and set against HSE06's band edges, with the energies of the states that are stable or nearly so from a larger supercell of 160 atoms", "program": "VASP 6.6.1, with our DFT code for the band edges and the permittivity, and pydefect 0.10.1 for the correction", "known_error": "This sort of defect wasn't checked systematically, but donors' levels deeper than 0.1 eV were 0.4 eV from measured ones on average, and anion vacancies' 0.6 eV; formation energies were 0.5 eV off for Schottky and Frenkel pairs, nearly all in halides, and a like calculation of neutral oxygen vacancies was 0.8 eV off; those tests had no larger supercell."}, "notes": ["An element's sites are numbered in the order in which the structure lists them.", "The remaining notes are on the crystal's structure and ground state.", "In an intermetallic compound, boride, carbide or silicide of a transition metal, the gap in r²SCAN can be too wide as well as too narrow."], "caution": "Some of these results are doubtful; see the notes after them.", "structure": {"cell": {"a": 11.462, "b": 9.248, "c": 5.726}, "sites": [["Ru", "4c", 0, 0.0434, 0.25], ["Ru", "4c", 0, 0.5741, 0.25], ["Ru", "8d", 0.2462, 0.1877, 0.2414], ["Ge", "8d", 0.074, 0.2158, 0.9591], ["Ge", "8d", 0.1344, 0.3989, 0.4025], ["Ge", "8d", 0.1749, 0.0666, 0.5878]], "relaxed_in": "r²SCAN", "starting_structure": "a calculated one from the Materials Project"}, "values": {"host_band_gap_eV": 0.87, "stable_charges": null, "transition_levels": [{"charges": "-1/-2", "above_valence_band_eV": null, "below_conduction_band_eV": null}], "formation_energy_with_fermi_level_at_valence_band_top_eV": {"-1": null, "-2": 2.5}, "formation_energy_with_fermi_level_in_mid_gap_eV": null, "growth_for_these_energies": {"favours_the_defect": "most", "chemical_potentials_from_elements_at_0_K_eV": {"Ru": -0.81}, "in_equilibrium_with": ["elemental Ge"]}, "opposite_growth": {"chemical_potentials_from_elements_at_0_K_eV": {"Ru": 0.0}, "in_equilibrium_with": ["elemental Ru"], "adds_to_formation_energy_eV": 0.81}}, "ground_state": {"method": "r²SCAN", "program": "our DFT code", "energy_above_hull_meV_per_atom": 0, "magnetic_order": "none"}, "notes_on_the_results": {"notes": ["Charges from +2 to −2 were calculated, in a supercell of 80 atoms whose images lie 10.9 Å apart. There, at one mean-value k-point, away from Γ, VASP relaxed 59 defect structures with PBEsol, and then, with r²SCAN, the best at each charge that the defect held. A relaxation stops, often at its first step in the second functional, once it is predicted to gain under 4 meV more in the first or 8 meV in the second, and that gain is counted. One that runs out of steps may have up to 50 meV left. The size correction (after Kumagai and Oba) uses a static permittivity of 57 to 106 by axis, from our DFT code's perturbation theory with r²SCAN. That functional gives this crystal a direct gap of only 0.53 eV, so the permittivity is a rough one, from a coarse k-mesh that avoids the points of high symmetry. Each of three sites of Ru had its own search through the charges. The numbers here are for the site Ru1, on which the defect costs least in r²SCAN, to within 0.1 eV, in mid-gap.", "Aligned by the mean electrostatic potential, HSE06's valence-band top lies 0.12 eV below r²SCAN's, and its conduction-band bottom 0.21 eV above r²SCAN's, whose gap is 0.54 eV with the supercell's settings. Unless it is said below, a deep level stays put while those edges move, so its depth changes by that edge's shift.", "With r²SCAN, VASP also relaxed the states that are stable or nearly so in a larger supercell, of 160 atoms whose images lie 14.7 Å apart, and corrected them likewise. That changed their energies by −0.09 eV at +2, −0.04 eV at 0 and +0.04 eV at −2. The results include those changes, while the structures and any other state's energy are the first cell's. Counting from the valence-band top, the first cell alone gave (+2/0) unsettled at 0.35 eV; (0/−2) unsettled at 0.41 eV.", "The level (−1/−2) isn't settled: at a charge of −1, its hole might trap itself in so polar a crystal, and no distortion that would trap it was calculated. Whatever that state's energy, the charges 0 and −2 cross 0.45 eV above the valence-band top and 0.42 eV below the conduction-band bottom.", "At a charge of 0, its 8 nearest Ge (at first 2.43 to 2.81 Å away) move by up to 0.1 Å outwards and 0.2 Å inwards. At a charge of +2, its 8 nearest Ge (at first 2.43 to 2.81 Å away) move by up to 0.2 Å outwards and 0.1 Å inwards. At a charge of −2, its 8 nearest Ge (at first 2.43 to 2.81 Å away) move by up to 0.3 Å inwards.", "The levels on the other sites are only for information, and are from r²SCAN's energies in the first supercell, counted from HSE06's valence-band top. On Ru2 it costs 0.09 eV more in mid-gap, and has (0/−2) unsettled at 0.29 eV. On Ru3 it costs 0.36 eV more in mid-gap, and has (+2/0) unsettled at 0.16 eV; (0/−2) unsettled at 0.47 eV. So a lower state on another site may have been missed.", "These further numbers aren't settled. States at a charge of +1 and −1 aren't counted, since a carrier might trap itself more deeply. If they are counted, then by r²SCAN's own states, at +2, +1, 0, −1 and −2, (0/−1) lies 0.43 eV below the conduction-band bottom, (−1/−2) lies 0.42 eV below the conduction-band bottom and the metastable (+2/+1) lies 0.21 eV below the conduction-band bottom. A carrier in a wide orbital is counted from its band edge there, and moves with it from r²SCAN to HSE06. The energy of so spread an electron depends on the cell. At its one k-point, the perfect crystal's lowest empty level lies 0.23 eV above the conduction-band bottom.", "Whether a charge more positive than −1 is stable isn't known, since that turns on an energy that this method can't give.", "These numbers aren't settled, and are only for information. The charges that came out stable are +2, 0 and −2. With the Fermi level at the valence-band top, the formation energy came out at 0.86 eV at a charge of +2, 1.61 eV at 0 and 2.50 eV or less at −1. A bound isn't a run's energy, but that of the next charge with a weakly bound carrier added. Counted from the valence-band top, the runs put the level (+2/0) at 0.37 eV and the level (0/−2) at 0.45 eV. In mid-gap the formation energy came out at 1.61 eV."]}, "run_times": {"this_property": ["Our DFT code, r²SCAN single point (40 atoms, 16 k-points): 32 s on 4 vCPUs (AMD EPYC).", "Our DFT code, HSE06 single point with band energies (40 atoms, 16 k-points, bands at 4 k-points): 6.2 min on 32 vCPUs (AMD EPYC).", "Our DFT code, r²SCAN single point with band energies (40 atoms, 32 k-points, bands at 4 k-points): 18 s on 16 vCPUs (AMD EPYC).", "Our DFT code, r²SCAN DFPT permittivity and Born charges with their ground state (40 atoms, 16 k-points): 25 min on 16 vCPUs (AMD EPYC).", "Our DFT code, r²SCAN DFPT Γ-point phonons with their ground state (40 atoms, 16 k-points): 6.5 h on 16 vCPUs (AMD EPYC).", "pydefect, finite-size charge corrections, 70 runs: 2 to 4 s each on 4 vCPUs, summing to 2.6 min.", "Its runs, timed or not, include those on the perfect crystal, and any on an element, but not those behind its hull of competing phases."]}}